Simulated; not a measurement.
{"formula": "BaMgGaAl2", "space_group": "Imm2", "property": "electric field gradients and quadrupole couplings", "method": {"name": "r²SCAN", "program": "dft", "known_error": "In our tests on 74 crystals, 83 quadrupole couplings of various elements lay typically 10% from the measured ones, and within 25% four times in five, though small ones can be far off."}, "notes": ["The gradients are for atoms at rest. Vzz is the tensor's principal value of largest size. A coupling is the size of eQVzz/h, for the isotope's tabulated quadrupole moment Q (Stone, IAEA, INDC(NDS)-0833, 2021). A site's number counts its element's sites in the structure's order."], "caution": "Some of these results are doubtful; see the notes after them.", "values": {"sites": {"Ba": {"Vzz_1e21_V_per_m2": 5.3, "asymmetry": 0.06, "isotope": "137Ba", "quadrupole_coupling_size_MHz": 30.2, "highest_NQR_line_MHz": 15.1}, "Mg": {"Vzz_1e21_V_per_m2": -1.16, "asymmetry": 0.22, "isotope": "25Mg", "quadrupole_coupling_size_MHz": 5.59, "highest_NQR_line_MHz": 1.66}, "Ga": {"Vzz_1e21_V_per_m2": 1.89, "asymmetry": 0.95, "isotope": "69Ga", "quadrupole_coupling_size_MHz": 7.82, "highest_NQR_line_MHz": 4.46}, "Al1": {"Vzz_1e21_V_per_m2": 0.46, "asymmetry": 0.66, "Vzz_axis": "along b", "isotope": "27Al", "quadrupole_coupling_size_MHz": 1.61, "highest_NQR_line_MHz": 0.452}, "Al2": {"Vzz_1e21_V_per_m2": -1.08, "asymmetry": 0.42, "Vzz_axis": "along c", "isotope": "27Al", "quadrupole_coupling_size_MHz": 3.83, "highest_NQR_line_MHz": 1.11}}}, "structure": {"cell": {"a": 4.572, "b": 4.595, "c": 11.647}, "sites": [["Ba", "2a", 0, 0, 0], ["Mg", "2b", 0, 0.5, 0.2551], ["Ga", "2a", 0, 0, 0.3864], ["Al", "2a", 0, 0, 0.6142], ["Al", "2b", 0, 0.5, 0.7521]], "relaxed_in": "r²SCAN", "starting_structure": "a calculated one from the Alexandria database"}, "ground_state": {"method": "r²SCAN", "program": "dft", "energy_above_hull_meV_per_atom": 4, "magnetic_order": "none"}, "notes_on_the_results": {"notes": ["At Al1, a coarser mesh of k-points changes the gradient by 5%.", "By Löwdin's projections, Al1's p orbital along the axis of Vzz holds 0.74 electrons, and the two across it 0.86 each on average; Al2's p orbital along the axis of Vzz holds 0.76 electrons, and the two across it 0.76 each on average. These counts move charge from anions to cations, so they compare only between sites with like neighbours, and to about 0.03 electron. In our tests an imbalance of under 0.2 electron followed the gradient poorly.", "At Ba, Mg and Ga, a coarser mesh of k-points may change the gradient by up to a quarter, or by 0.04 × 10²¹ V/m² where it is small.", "Where the asymmetry is near 1, Vzz's sign and axis say little."]}, "run_times": {"this_property": ["r²SCAN single point with electric field gradients (5 atoms, 3,240 k-points): 16 s on 16 vCPUs (AMD EPYC).", "r²SCAN single point with electric field gradients (5 atoms, 1,600 k-points): 28 s on 4 vCPUs (AMD EPYC).", "r²SCAN single point (5 atoms, 864 k-points): 25 s on 4 vCPUs (AMD EPYC).", "Together these used 7.8 vCPU-minutes."]}}